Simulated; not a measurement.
{"formula": "NdPd2Si2", "space_group": "I4/mmm", "property": "Raman spectrum", "method": {"name": "harmonic modes at Γ, from force constants by perturbation theory in r²SCAN", "program": "Our DFT code, with our own scripts for the modes and their symmetries", "known_error": "In our tests on 8 metals, half of 23 measured Raman lines were met within 2.1%, but three were 13 to 15% off."}, "notes": ["Only a few kinds of bond are examined in naming a mode's motion, so it may also stretch others.", "The lines' areas aren't calculated.", "The k-points can move a metal's low modes far: in our tests a denser mesh raised one by half in one metal, and made a large imaginary one real in another.", "Our tests of these vibrations against measurement had no crystal with a partly filled 4f shell in the core.", "The remaining notes are on the crystal's structure and ground state.", "Nd is calculated as trivalent, with its 4f electrons held in the core, so their moment and levels are left out. Its PAW file is pslibrary's, regenerated with an added f projector that was set by agreement with VASP."], "caution": "Some of these results are doubtful; see the notes after them.", "structure": {"cell": {"a": 4.223, "c": 9.918}, "sites": [["Nd", "2a", 0, 0, 0], ["Pd", "4d", 0, 0.5, 0.25], ["Si", "4e", 0, 0, 0.38]], "relaxed_in": "r²SCAN", "starting_structure": "a calculated one from the Materials Project"}, "values": {"lines_allowed_by_symmetry": 4, "strongest_line_cm-1": null, "strongest_line_percent_of_area": null, "strongest_line_efficiency_1e-9_per_cm_per_sr": null, "total_efficiency_1e-9_per_cm_per_sr": null, "lines": [{"frequency_cm-1": 114, "symmetry": "B1g", "kinetic_energy_and_motion": "Pd 100%"}, {"frequency_cm-1": 119, "symmetry": "Eg", "kinetic_energy_and_motion": "Pd 91%"}, {"frequency_cm-1": 297, "symmetry": "Eg", "kinetic_energy_and_motion": "Si 91%; stretches Pd–Si"}, {"frequency_cm-1": 396, "symmetry": "A1g", "kinetic_energy_and_motion": "Si 100%; stretches Si–Si and Pd–Si"}], "optical_modes_by_where_symmetry_allows_them": {"Raman": "A1g + B1g + 2Eg", "infrared": "2A2u + 2Eu"}}, "ground_state": {"method": "r²SCAN", "program": "our DFT code", "energy_above_hull_meV_per_atom": 0, "magnetic_order_without_4f_moments": "none"}, "notes_on_the_results": {"notes": ["In r²SCAN the crystal has no gap, so any laser would be in resonance.", "A separate calculation of its harmonic spectrum, by frozen waves, found no imaginary mode at its own wavevectors.", "The remaining notes are on the crystal's structure and ground state.", "Learned potentials relaxed some other structures of this formula and put them higher, and DFT didn't calculate them, so one may still be lower."]}, "run_times": {"this_property": ["Our DFT code, r²SCAN DFPT Γ-point phonons with their ground state (5 atoms, 972 k-points): 96 s on 16 vCPUs (Intel Xeon)."]}}